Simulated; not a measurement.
{"formula": "YCuS2", "space_group": "P-42_1m", "property": "orbital make-up of the electronic states", "method": {"name": "r²SCAN, with Löwdin's projections of the states", "program": "our DFT code", "known_error": "In our tests on 61 crystals, our DFT code and VASP agreed within 0.05 eV on a centre and 1 point on a share nine times in ten, but another choice of orbitals often changes a share by 10 to 60% of itself, and typically moves a centre by 0.1 eV, or by 0.3 for an early metal's d and 0.7 for a metal's p."}, "notes": ["Our DFT code projects the states on free atoms' orbitals, made orthogonal by Löwdin's method, and our own script averages over energy, so counts and shares are approximate.", "A shell's centre is the mean energy of the middle 80% of its filled states, over all its element's atoms, and its marks are the means around their 10% and 90% points. Its count includes its share of the bonds, so a formally empty shell has one too.", "Energies are from the valence-band top, and states are counted down to −12 eV, or −17 for Y 4d and S 3p. A shell may have gaps between its marks, so its centre is a mean and needn't be a level. Weight in a distant band can pull a mark far out, and the centre too.", "The shares of the highest filled and the lowest empty state are means over any states that are degenerate with them. Those within 0.3 eV can differ, since a flatter band nearby can outweigh that state.", "The rest of the states lies in shells that aren't named, such as most elements' outer s, or in no orbital, as between the atoms. At the lowest empty state it is so large that the named shells are a poor description. Most metals' empty p shells aren't projected on, so their neighbours' counts and shares take in part of that weight.", "The d shell of Y is wide enough to take in part of the neighbours' states, so its weight in the filled states can be too high.", "The remaining notes are on the crystal's structure and ground state.", "r²SCAN puts Cu's and Ag's filled d levels too high, so such a compound's gap is typically 0.6 to 1.1 eV too narrow, and can close."], "caution": "The crystal's structure or ground state is in some doubt; see the notes after the results.", "structure": {"cell": {"a": 6.247, "c": 4.205}, "sites": [["Y", "2c", 0, 0.5, 0.2781], ["Cu", "2a", 0, 0, 0], ["S", "4e", 0.1999, 0.6999, 0.7779]], "relaxed_in": "r²SCAN", "starting_structure": "a calculated one from the Alexandria database"}, "values": {"filled_shells": {"Y 4d": {"electrons_per_atom": 1.8, "centre_eV": null, "lower_mark_eV": null, "upper_mark_eV": -1.1}, "Cu 3d": {"electrons_per_atom": 9.8, "centre_eV": -1.6, "lower_mark_eV": -3.3, "upper_mark_eV": -0.6}, "S 3p": {"electrons_per_atom": 4.8, "centre_eV": -3.35, "lower_mark_eV": -4.9, "upper_mark_eV": -1.0}}, "shares_within_0.3_eV_of_the_valence_band_top_percent": {"Cu 3d": 53, "S 3p": 40, "Y 4d": 4, "the rest": 3}, "shares_within_0.3_eV_of_the_conduction_band_bottom_percent": {"Y 4d": 57, "S 3p": 6, "Cu 3d": 2, "the rest": 35}, "shares_of_the_highest_filled_state_percent": {"S 3p": 50, "Cu 3d": 45, "Y 4d": 3, "the rest": 3}, "shares_of_the_lowest_empty_state_percent": {"Y 4d": 46, "S 3p": 5, "Cu 3d": 3, "the rest": 46}}, "ground_state": {"method": "r²SCAN", "program": "our DFT code", "energy_above_hull_meV_per_atom": 46, "magnetic_order": "none"}, "notes_on_the_results": {"notes": ["Part of Y 4d lies far down, among the s bands, which pull its lower mark down to −12.7 eV, and can pull its centre too, which comes out at −4.42 eV, so neither is given as a value.", "The remaining notes are on the crystal's structure and ground state.", "The crystal lies 46 meV per atom above another structure of this formula, one from the Materials Project in space group Pnma."]}, "run_times": {"this_property": ["Our DFT code, r²SCAN single point with density of states (8 atoms, 96 k-points, 1,053-point k-mesh for the density of states): 17 s on 16 vCPUs (Intel Xeon)."]}}